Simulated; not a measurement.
{"formula": "CsRb2OsCl8", "space_group": "P2/m", "property": "band gap", "method": {"name": "HSE06, without phonons or spin–orbit coupling", "program": "dft", "known_error": "In our one test on a magnet of a 4d or 5d metal HSE06's gap was about 2 eV wider than the measured one, and in 44 magnetic insulators of 3d metals it missed by 0.7 eV on average."}, "notes": ["Whether the gap is direct is judged in the zone of the magnetic cell, which is twice as large as the crystal's primitive cell and folds its bands.", "HSE06 with spin–orbit coupling isn't set up here for magnets.", "Spin–orbit coupling, which is left out, may change this gap.", "The remaining notes are on the crystal's structure and ground state.", "Without a U, r²SCAN+rVV10 can turn an insulating oxide or halide with moments into a metal.", "The magnetic orders were compared without spin–orbit coupling, which is strong on Os, and can change which is lowest.", "r²SCAN+rVV10 can give a metal moments that are too large, or that the real one lacks, and can choose the wrong order."], "structure": {"cell": {"a": 5.811, "b": 9.918, "c": 7.185, "beta": 109.48}, "sites": [["Cs", "1a", 0, 0, 0], ["Rb", "2l", 0.5, 0.2389, 0.5], ["Os", "1b", 0, 0.5, 0], ["Cl", "2m", 0.3667, 0, 0.7203], ["Cl", "2n", 0.4036, 0.5, 0.1973], ["Cl", "4o", 0.0787, 0.3336, 0.8027]], "relaxed_in": "r²SCAN+rVV10", "starting_structure": "a calculated one from the Alexandria database"}, "values": {"band_gap_eV": 0.61, "gap_type": "direct", "least_direct_gap_eV": 0.61, "band_gap_with_spin_orbit_eV": null}, "ground_state": {"method": "r²SCAN+rVV10", "program": "dft", "energy_above_hull_meV_per_atom": 100, "band_gap_eV": 0.0, "band_gap_with_spin_orbit_eV": 0.0, "magnetic_order": "antiferromagnetic"}, "notes_on_the_results": {"notes": ["The structure was relaxed as a metal's, since r²SCAN+rVV10 leaves it no gap.", "The remaining notes are on the crystal's structure and ground state.", "Spin–orbit coupling takes the ground state's density of states at the Fermi level from 0.51 to 0.65 per eV per atom."]}, "run_times": {"this_property": ["HSE06 single point with band energies, 3 runs (24 atoms, 12 k-points, spin-polarised): from 48 s (bands at 6 k-points) to 77 s (bands at 5 k-points) on 32 vCPUs (Intel Xeon), summing to 3.1 min.", "PBEsol+U single point, 4 runs (24 atoms, 4 k-points, spin-polarised): 23 to 27 s each on 4 vCPUs (Intel Xeon), summing to 1.7 min.", "PBEsol+U search for the lowest filling of the orbitals (24 atoms, 4 k-points, spin-polarised, light settings): 4.4 min on 4 vCPUs (Intel Xeon).", "PBEsol+U single point (24 atoms, 4 k-points, spin-polarised): 69 s on 4 vCPUs (Intel Xeon).", "PBEsol+U single point (24 atoms, 4 k-points, spin-polarised): 31 s on 16 vCPUs (AMD EPYC).", "Together these used 2.3 vCPU-hours."]}}